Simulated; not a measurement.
{"step": "C• + H₂ → C–H + H", "site": "a dangling bond on C, backed by three Si (a C adatom over a second-layer C)", "place": "0.5 Å into the amorphous SiO₂ from interface 1, the Si face, (0001), of 4H-SiC under SiO₂", "stack": "SiO₂ on the polar faces of 4H-SiC (model 2)", "series": ["the step X• + H₂ → X–H + H (X is the site's own atom), at the dangling bonds in a stack of SiO₂ on the polar faces of 4H-SiC (model 2)"], "model": "The clean cell has 280 atoms and is 11.1 × 11.1 Å in the plane. It repeats 15 Å of 4H-SiC and 11 Å of amorphous SiO₂, with no vacuum. In the plane the 4H-SiC has r²SCAN's lattice constant (a = 3.078 Å). The film is one small, fully bonded network of about 2.3 g/cm³, which stands in for the glass. Interface 1 has 11 Si–O bonds to the film, with one C adatom on three Si. Interface 2 has six C–Si and three C–O bonds to the film. The cell is one of 48 networks that were annealed by switching bonds under a model of springs, with eight H atoms on chosen sorts of site. The learned potential PET-MAD relaxed the lowest, and r²SCAN chose among eight for a low energy, a clean gap, a small field in the channel and a usual density. The cell was aged until 47 anneals and pushes with PET-MAD proposed nothing that r²SCAN put 0.01 eV lower. r²SCAN then relaxed its atoms and its period. A real interface has many local structures, and this is only one. The disorder of so small a cell leaves a built-in field of about 0.6 V/nm in the film, in HSE06, which shifts its levels with depth.", "method": "Plane-wave PAW DFT in our DFT code, with waves that fade out about a cutoff of 510 eV and end at 561, the one k-point (¼, ¼, ¼) and 0.01 eV of Gaussian smearing. A model of springs sketched routes for this step, with its possible partners and the sides from which they meet. PET-MAD and another learned potential followed those, and proposed 3 routes. The meta-GGA r²SCAN took a single point at each one's top, and relaxed the ends of the lowest 1, with all atoms free in a fixed lattice. It ran a climbing-image nudged elastic band of five inner images on 1 of them. The screened hybrid HSE06 then relaxed that route's ends and band again. The values in the double range-separated hybrid HISS and the long-range corrected hybrid LC-ωPBE are single points on HSE06's structures. The values in r²SCAN+rVV10 and the GGA RPBE are single points on r²SCAN's structures. The periodic images of each stage's fitted dipole are removed by this study's own model of layered dielectrics. Every functional's start, top and end were solved with a search for lower electronic states. This is one step at one site of one model, and another mechanism can be lower. The energies have no vibrations, tunnelling or temperature.", "known_errors": "Against 10 measured activation energies of H₂'s reaction with dangling bonds and of the H's loss, with zero-point terms, HSE06 was 0.35 eV off on average (16% of their size). That missed our marks, but beat predicting no change between like cases. The others' mean misses were: HISS 0.36 eV (17%), r²SCAN 0.39 eV (18%). At the Si and Ge of a channel, its barriers counted from H₂ in the gas were on average 0.33 eV too low (21%), and its energies to free an H atom 0.48 eV too high (18%). Some of the measured barriers count from H₂ dissolved in the oxide, which could move that first error by 0.1 eV (6%) either way. Those are all in Si, SiGe, SiC or SiO₂, and no other material's, passivant's or step's energy was checked. In 162 cases drawn at random, a wider search from another seed found a top over 0.1 eV lower in r²SCAN for 11, by up to 1.05 eV (65% of its barrier). In 124 cases, VASP's r²SCAN barrier on the same structures differed by 0.01 eV on average (0.9%). A site alone was relaxed once from the clean stack's structure, with no search for lower forms. ", "notes": ["In HSE06 and r²SCAN the H that is given off ends bonded to Si179, and not as a free atom."], "conventions": "The reaction energy is the end's less the start's. Each is this route's own local minimum, with the reactants or the products side by side, and their lowest form can lie well under it. Atoms keep their numbers in the clean stack, but for added ones and the site's own H, which follow those, and z runs across the layers. Each near atom is given in one periodic image, so a bond may cross the cell's edge. An IAO charge is an atom's charge in our DFT code's intrinsic atomic orbitals.", "bonds_in_HSE06": {"broken": ["Si179–C181", "H281–H282"], "formed": ["Si179–H282", "C181–H281"]}, "barrier_eV": {"HSE06": 0.21, "HISS": 0.3, "LC-ωPBE": 0.34, "r²SCAN": 0.24, "r²SCAN+rVV10": 0.24, "RPBE": 0.15}, "reverse_barrier_eV": {"HSE06": 2.95, "HISS": 3.27, "LC-ωPBE": 3.32, "r²SCAN": 2.9, "r²SCAN+rVV10": 2.88, "RPBE": 2.56}, "reaction_energy_eV": {"HSE06": -2.74, "HISS": -2.96, "LC-ωPBE": -2.98, "r²SCAN": -2.66, "r²SCAN+rVV10": -2.63, "RPBE": -2.41}, "eV over the neutral dangling bond alone and H₂ in the gas": {"start": {"HSE06": 0.5, "HISS": 0.46, "LC-ωPBE": 0.5, "r²SCAN": 0.41, "r²SCAN+rVV10": 0.3, "RPBE": 0.78}, "top": {"HSE06": 0.71, "HISS": 0.76, "LC-ωPBE": 0.84, "r²SCAN": 0.65, "r²SCAN+rVV10": 0.55, "RPBE": 0.93}, "end": {"HSE06": -2.23, "HISS": -2.51, "LC-ωPBE": -2.48, "r²SCAN": -2.25, "r²SCAN+rVV10": -2.33, "RPBE": -1.63}}, "eV over the neutral passivated site alone and a free H atom": {"start": {"HSE06": 0.65, "HISS": 0.65, "LC-ωPBE": 0.71, "r²SCAN": 0.36, "r²SCAN+rVV10": 0.28, "RPBE": 0.67}, "top": {"HSE06": 0.86, "HISS": 0.95, "LC-ωPBE": 1.05, "r²SCAN": 0.59, "r²SCAN+rVV10": 0.52, "RPBE": 0.82}, "end": {"HSE06": -2.09, "HISS": -2.32, "LC-ωPBE": -2.27, "r²SCAN": -2.31, "r²SCAN+rVV10": -2.35, "RPBE": -1.74}}, "reaction_energy_between_the_separated_parts_eV": {"HSE06": -0.15, "HISS": -0.19, "LC-ωPBE": -0.21, "r²SCAN": 0.06, "r²SCAN+rVV10": 0.02, "RPBE": 0.11}, "agreement_of_the_functionals": {"spread_of_the_barrier": "0.19 eV, or 90% of HSE06's barrier", "all_give_the_reaction_energy_one_sign": true}, "paths": {"HSE06": {"distance_along_it_angstrom": [0.0, 1.6, 2.64, 3.28, 3.74, 4.86, 5.91], "uncorrected_energy_eV": [0.0, 0.21, -0.35, -0.37, -0.38, -1.8, -2.74], "lengths_angstrom": {"Si179–C181": [1.99, 1.98, 2.01, 2.01, 2.01, 2.43, 3.03], "Si179–H282": [3.56, 3.47, 3.52, 3.06, 2.69, 1.57, 1.48], "C181–H281": [2.36, 1.47, 1.09, 1.09, 1.08, 1.08, 1.08], "H281–H282": [0.74, 0.83, 2.07, 2.2, 2.3, 2.24, 2.66]}}, "r²SCAN": {"distance_along_it_angstrom": [0.0, 0.84, 1.65, 2.65, 3.69, 4.76, 5.75], "uncorrected_energy_eV": [0.0, 0.08, 0.24, -0.25, -0.28, -1.79, -2.66], "lengths_angstrom": {"Si179–C181": [2.0, 2.0, 1.99, 2.01, 2.03, 2.5, 3.04], "Si179–H282": [3.61, 3.53, 3.44, 3.51, 2.62, 1.57, 1.48], "C181–H281": [2.38, 2.0, 1.43, 1.09, 1.09, 1.08, 1.08], "H281–H282": [0.74, 0.75, 0.85, 2.06, 2.18, 2.31, 2.62]}}}, "hydrogen's_vibrations_in_r²SCAN": {"moving_atoms_with_all_others_held": ["H281", "H282"], "harmonic_modes_per_cm": {"start": [307, 352, 409, 471, 732, 4422], "top": ["652i", 435, 665, 956, 976, 2266], "end": [416, 797, 832, 899, 2233, 3138], "H₂ in the gas": [4437]}, "zero_point_energy_to_add_eV": {"barrier": {"H": -0.086, "D": -0.061}, "top_over_H₂_in_the_gas": {"H": 0.05, "D": 0.04}, "reverse_barrier": {"H": -0.187, "D": -0.132}, "reaction_energy": {"H": 0.101, "D": 0.071}}}, "rates": {"about": "Estimates as (kT/h) exp(−barrier/kT), with any zero-point term above, and with no entropy or tunnelling. They are for atoms that already lie as at that end, so the supply of a reactant isn't in them. A barrier under 0.15 eV has none, nor has a path with no top between its ends, or an end that is held or that lies over a dip. The isotope ratio is from the harmonic partition functions of the modes above. An error of 0.1 eV is a factor of 18 at 125 °C, and of 6 at 400 °C.", "forward at 125 °C": {"log10_per_second": {"HISS": 10.2, "LC-ωPBE": 9.7, "r²SCAN": 11.0, "r²SCAN+rVV10": 11.0}, "spread_in_decades": 1.3, "rate_over_that_with_D_for_every_moving_H": 3.2}, "forward at 400 °C": {"log10_per_second": {"HISS": 11.5, "LC-ωPBE": 11.2, "r²SCAN": 12.0, "r²SCAN+rVV10": 12.0}, "spread_in_decades": 0.8, "rate_over_that_with_D_for_every_moving_H": 2.4}, "reverse at 125 °C": {"log10_per_second": {"HSE06": -22.1, "HISS": -26.1, "LC-ωPBE": -26.7, "r²SCAN": -21.4, "r²SCAN+rVV10": -21.2, "RPBE": -17.1}, "spread_in_decades": 9.6, "rate_over_that_with_D_for_every_moving_H": 5.0}, "reverse at 400 °C": {"log10_per_second": {"HSE06": -7.5, "HISS": -9.9, "LC-ωPBE": -10.3, "r²SCAN": -7.2, "r²SCAN+rVV10": -7.0, "RPBE": -4.6}, "spread_in_decades": 5.7, "rate_over_that_with_D_for_every_moving_H": 2.6}}, "electrons_in_HSE06": {"gap of 4H-SiC, eV": 3.13, "start": {"iao_charges": {"H281": 0.04, "H282": -0.04, "C181": -0.69}, "hirshfeld_spins": {"C181": 0.67, "C162": 0.1}, "localised orbitals over the valence edge of 4H-SiC": [{"eV": 0.95, "spin": "up", "filling": 1.0, "largest_shares": {"C181": 0.48, "C162": 0.18}}, {"eV": 4.0, "spin": "down", "filling": 0.0, "largest_shares": {"C181": 0.2, "C162": 0.04, "Si179": 0.03}}]}, "top": {"iao_charges": {"H281": 0.07, "H282": -0.05, "C181": -0.7}, "hirshfeld_spins": {"C181": 0.45, "H282": 0.2, "C162": 0.07}, "localised orbitals over the valence edge of 4H-SiC": [{"eV": 1.3, "spin": "up", "filling": 1.0, "largest_shares": {"C181": 0.33, "H282": 0.21, "C162": 0.12, "H281": 0.09}}]}, "end": {"iao_charges": {"H281": 0.2, "H282": -0.11, "C181": -0.67}, "hirshfeld_spins": {"C181": 0.64}, "localised orbitals over the valence edge of 4H-SiC": [{"eV": 0.28, "spin": "up", "filling": 1.0, "largest_shares": {"C181": 0.52}}, {"eV": 3.31, "spin": "down", "filling": 0.0, "largest_shares": {"C181": 0.4, "Si176": 0.07, "Si178": 0.07, "H281": 0.06}}]}}, "ends_in_HSE06": {"start": [{"atom": "H281", "bonds_angstrom": {"H282": 0.741}}, {"atom": "H282", "bonds_angstrom": {"H281": 0.741}}, {"atom": "C181", "bonds_angstrom": {"Si176": 1.988, "Si178": 1.989, "Si179": 1.993}, "bond_angles_degrees": [85.2, 85.3, 85.5]}], "end": [{"atom": "H281", "bonds_angstrom": {"C181": 1.076}}, {"atom": "H282", "bonds_angstrom": {"Si179": 1.477}}, {"atom": "C181", "bonds_angstrom": {"H281": 1.076, "Si176": 1.909, "Si178": 1.928}, "bond_angles_degrees": [88.2, 135.4, 135.7]}]}, "near_atoms_in_HSE06_angstrom": {"start": {"H282": [-0.41, 1.01, 0.01], "H281": [0.05, 0.49, -0.22], "C181": [0.41, -0.95, -2.06], "O259": [2.15, 0.8, 0.36], "O246": [-2.42, 0.04, 0.56], "O253": [-0.47, -1.69, 1.3], "Si202": [-1.79, -0.87, 1.71], "Si199": [1.71, 1.71, 1.63], "O222": [-2.07, 1.41, -1.65], "O271": [0.82, 1.02, 2.77], "O245": [0.91, 2.95, 1.02], "Si190": [-3.17, 0.81, -0.63], "Si215": [0.62, -2.78, 1.75], "O228": [-1.48, -0.08, 3.09], "Si179": [0.77, 0.55, -3.31], "O251": [1.26, -3.36, 0.39], "Si201": [3.38, 1.21, -0.62], "Si176": [-1.1, -1.38, -3.28], "Si206": [-0.08, 3.76, 0.08], "O237": [0.09, 3.53, -1.51], "O238": [-1.6, 3.47, 0.49], "O229": [3.73, 0.01, -1.62], "Si178": [1.52, -2.03, -3.3], "O256": [3.05, 2.56, -1.5], "C154": [-0.41, 1.96, -3.81], "C162": [0.39, -0.97, -4.28], "O243": [-0.27, -4.37, -1.55], "C165": [2.49, 1.22, -3.83], "C158": [-1.74, -3.14, -3.69], "Si173": [-0.44, -4.4, -3.18]}, "top, those over 0.1 Å from the start": {"H282": [0.0, 0.0, 0.0], "H281": [0.19, -0.46, -0.67], "O246": [-2.31, 0.06, 0.55], "O253": [-0.59, -1.85, 1.44]}, "end, those over 0.1 Å from the start": {"H282": [0.81, 0.7, -1.86], "H281": [0.2, -1.66, -0.78], "C181": [0.18, -1.78, -1.85], "O246": [-2.2, 0.08, 0.51], "O253": [-0.47, -1.75, 1.38], "O245": [0.78, 2.83, 0.99], "Si190": [-3.06, 0.81, -0.63], "Si179": [0.83, 0.78, -3.34], "O238": [-1.63, 3.57, 0.48], "Si178": [1.48, -2.11, -3.23], "C154": [-0.43, 2.04, -3.89], "C162": [0.42, -0.86, -4.09], "O243": [-0.27, -4.5, -1.54], "C165": [2.55, 1.29, -3.9]}}, "run_times": ["r²SCAN relaxation in our DFT code (280 atoms): 42 s on 16 vCPUs (AMD EPYC).", "r²SCAN single point with a search for lower states in our DFT code, 5 runs (279 to 281 atoms): 101 to 214 s each on 16 vCPUs (AMD EPYC, Intel Xeon).", "sketches of the reaction's routes from a model of springs: 5 s on 2 vCPUs (AMD EPYC).", "searches for saddles and their ends with a learned potential, and not DFT (281 atoms): 108 s on one shared H100.", "r²SCAN single point in our DFT code, 3 runs (281 atoms): 103 to 160 s each on 16 vCPUs (AMD EPYC, Intel Xeon).", "r²SCAN relaxation of a reaction's end in our DFT code, 3 runs (279 to 281 atoms): 149 to 318 s each on 16 vCPUs (AMD EPYC, Intel Xeon).", "search of the reaction's routes with the learned potential PET-MAD (281 atoms): 1,113 s on 16 vCPUs (Intel Xeon).", "r²SCAN elastic band in our DFT code (281 atoms): 3,931 s on 16 vCPUs (Intel Xeon Platinum 8488C).", "HSE06 relaxation in our DFT code (280 atoms): 280 s on 16 vCPUs (AMD EPYC).", "HSE06 single point with a search for lower states in our DFT code (280 atoms): 37 s on one H200.", "HSE06 relaxation of a reaction's end in our DFT code, 2 runs (281 atoms): 472 to 1,993 s each on 16 vCPUs (AMD EPYC, Intel Xeon).", "HSE06 elastic band in our DFT code (281 atoms): 5,276 s on 32 vCPUs (AMD EPYC).", "HSE06 single point with a search for lower states in our DFT code, 4 runs (279 to 281 atoms): 30 to 35 s each on one H100.", "HSE06 relaxation of a reaction's end in our DFT code (279 atoms): 19 s on one H100.", "HISS single point with a search for lower states in our DFT code, 4 runs (279 to 281 atoms): 44 to 45 s each on one H100.", "HISS single point with a search for lower states in our DFT code (280 atoms): 70 s on one H200.", "RPBE single point with a search for lower states in our DFT code, 5 runs (279 to 281 atoms): 83 to 384 s each on 16 vCPUs (AMD EPYC, Intel Xeon).", "r²SCAN+rVV10 single point with a search for lower states in our DFT code, 5 runs (279 to 281 atoms): 80 to 219 s each on 16 vCPUs (AMD EPYC, Intel Xeon).", "LC-ωPBE single point with a search for lower states in our DFT code, 5 runs (279 to 281 atoms): 61 to 68 s each on one H100.", "r²SCAN displacements of hydrogen in our DFT code, 3 runs (281 atoms): 616 to 1,380 s each on 16 vCPUs (Intel Xeon)."]}